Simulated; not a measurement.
{"formula": "Sc3MnGa2", "space_group": "Cmmm", "property": "magnetic moments under pressure", "method": {"name": "r²SCAN, from cells of slightly less and more volume with the shape and atoms relaxed, at 0 K", "program": "dft", "known_error": "In our tests of r²SCAN on three strongly magnetic metals, the net moment's fall with pressure was within 12% of the measured one in two of them, but three times too small in YFe₂, and in 29 crystals whose d ln m/d ln V was 1 or more, another meta-GGA found no magnetic order in half, and typically differed by a factor of two in the rest."}, "notes": ["The remaining notes are on the crystal's structure and ground state.", "r²SCAN can give a metal moments that are too large, or that the real one lacks, and can choose the wrong order."], "structure": {"cell": {"a": 4.703, "b": 14.221, "c": 3.395}, "sites": [["Sc", "2a", 0, 0, 0], ["Sc", "4i", 0, 0.3293, 0], ["Mn", "2c", 0.5, 0, 0.5], ["Ga", "4j", 0, 0.1585, 0.5]], "relaxed_in": "r²SCAN", "starting_structure": "a calculated one from the Alexandria database"}, "values": {"log_moment_slope_with_log_volume": 0.44, "hydrostatic_bulk_modulus_GPa": 78.1}, "ground_state": {"method": "r²SCAN", "program": "dft", "energy_above_hull_meV_per_atom": 66, "magnetic_order": "ferromagnetic"}, "notes_on_the_results": {"notes": ["With 2% less and more volume (steps of 0.02 in ln V), and the shape and atoms relaxed, in the same magnetic order, the pressure changes by +1.62 and −1.50 GPa, which is a bulk modulus of 78.1 GPa. Each 1% of volume changes a by 0.31%, b by 0.33% and c by 0.36%.", "The integral of the spin density's size, which is 0.88 μB per atom, changes by −0.90% when squeezed and by +0.87% when stretched, so d ln m/d ln V is 0.44. The net moment changes by −0.058 and +0.055 μB per formula unit."]}, "run_times": {"this_property": ["r²SCAN relaxation in a fixed cell, 6 runs (6 atoms, 768 k-points, spin-polarised): from 17 s (1 step) to 49 s (4 steps) on 16 vCPUs (Intel Xeon), summing to 3.0 min."]}}